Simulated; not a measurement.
{"formula": "YSc2", "space_group": "C2/m", "property": "orbital make-up of the electronic states", "method": {"name": "r²SCAN, with Löwdin's projections of the states", "program": "our DFT code", "known_error": "In our tests on 61 crystals, our DFT code and VASP agreed within 0.05 eV on a centre and 1 point on a share nine times in ten, but another choice of orbitals often changes a share by 10 to 60% of itself, and typically moves a centre by 0.1 eV, or by 0.3 for an early metal's d and 0.7 for a metal's p."}, "notes": ["Our DFT code projects the states on free atoms' orbitals, made orthogonal by Löwdin's method, and our own script averages over energy, so counts and shares are approximate.", "A shell's centre is the mean energy of the middle 80% of its filled states, over all its element's atoms, and its marks are the means around their 10% and 90% points. Its count includes its share of the bonds, so a formally empty shell has one too.", "Energies are from the Fermi level, and states are counted down to −17 eV. A shell may have gaps between its marks, so its centre is a mean and needn't be a level. Weight in a distant band can pull a mark far out, and the centre too.", "Densities of states are of both spins, and are converged to about 5%, except beside narrow peaks and in dips. Those at the Fermi level are averaged over about 0.1 eV, so beside a steep edge they take in its tail.", "The rest of the states lies in shells that aren't named, such as most elements' outer s, or in no orbital, as between the atoms. Most metals' empty p shells aren't projected on, so their neighbours' counts and shares take in part of that weight.", "The d shells of Y and Sc are wide enough to take in part of the neighbours' states, so their weight in the filled states and at the Fermi level can be too high.", "The remaining notes are on the crystal's structure and ground state.", "r²SCAN can give a metal moments that are too large, or that the real one lacks, and can choose the wrong order."], "structure": {"cell": {"a": 12.384, "b": 3.439, "c": 8.072, "beta": 104.71}, "sites": [["Y", "4i", 0.1854, 0, 0.143], ["Sc", "4i", 0.1338, 0, 0.5276], ["Sc", "4i", 0.4688, 0, 0.2076]], "relaxed_in": "r²SCAN", "starting_structure": "a calculated one from the Alexandria database"}, "values": {"filled_shells": {"Y 4d": {"electrons_per_atom": 2.3, "centre_eV": -1.05, "lower_mark_eV": -2.2, "upper_mark_eV": -0.3}, "Sc 3d": {"electrons_per_atom": 1.8, "centre_eV": -0.78, "lower_mark_eV": -1.9, "upper_mark_eV": -0.2}}, "states_at_the_fermi_level_per_eV_per_atom": 0.77, "mean_states_per_eV_per_atom_in_ranges_from_the_fermi_level": {"−1.5 to 0 eV": 1.23, "−0.3 to 0 eV": 1.32, "0 to 0.3 eV": 0.87, "0 to 1.5 eV": 1.59}, "shares_at_the_fermi_level_percent": {"Sc 3d": 62, "Y 4d": 24, "the rest": 14}, "states_at_the_fermi_level_per_eV_per_atom_of_its_element": {"Y 4d": 0.55, "Sc 3d": 0.71}}, "ground_state": {"method": "r²SCAN", "program": "our DFT code", "energy_above_hull_meV_per_atom": 38, "magnetic_order": "antiferromagnetic"}, "notes_on_the_results": {"notes": ["Within 1.5 eV of the Fermi level the density of states, per eV and atom and averaged over about 0.1 eV, is highest (2.36) at the upper end of that range. Within 1.5 eV of the Fermi level it is lowest (0.75) at +0.05 eV."]}, "run_times": {"this_property": ["Our DFT code, r²SCAN single point with density of states (12 atoms, 150 k-points, 1,026-point k-mesh for the density of states, spin-polarised): 2.6 min on 16 vCPUs (AMD EPYC)."]}}